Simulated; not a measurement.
{"formula": "Sr2Sb2O7", "space_group": "Imma", "property": "surface energy and band edges", "of": {"face": "(0 1 1)", "terminations": ["half a plane of O, with O at 0.39 Å beneath it as cut", "half a plane of O, with O at 1.33 Å beneath it as cut"]}, "method": {"name": "r²SCAN on a slab", "program": "dft"}, "notes": ["The cut leaves half of one plane on each side, and a face that ends in a whole plane can have very different values.", "The cut breaks 15.5 Sr–O (2.37 to 2.86 Å) and 5.2 Sb–O (1.93 to 2.03 Å) bonds per nm², for the two new faces together.", "The slab's two sides differ, so its energy and stress are their means, and any pair of numbers is in the order of the terminations.", "The slab is bare and stoichiometric. A learned potential (PET-OMat) chose its cut.", "The values leave out spin–orbit coupling.", "The remaining notes are on the crystal's structure and ground state.", "The gap in r²SCAN is typically 20 to 30% too narrow, by our tests."], "caution": "Some of these results are doubtful; see the notes after them.", "structure": {"cell": {"a": 7.483, "b": 10.4, "c": 7.713}, "sites": [["Sr", "4a", 0, 0, 0], ["Sr", "4c", 0.25, 0.25, 0.25], ["Sb", "4b", 0, 0, 0.5], ["Sb", "4d", 0.25, 0.25, 0.75], ["O", "4e", 0, 0.25, 0.8467], ["O", "8h", 0, 0.0913, 0.2819], ["O", "16j", 0.203, 0.1188, 0.5695]], "relaxed_in": "r²SCAN", "starting_structure": "a calculated one from the Materials Project", "slab": {"atoms": 132, "thickness_A": 18.6, "surface_cell": {"a": 7.48, "b": 12.96, "gamma": 90.1}}}, "values": {"mean_surface_energy_J_per_m2": null, "ionisation_energy_eV": null, "electron_affinity_eV": null}, "ground_state": {"method": "r²SCAN", "program": "dft", "energy_above_hull_meV_per_atom": 0, "magnetic_order": "none"}, "notes_on_the_results": {"notes": ["As cut, the slab has an electric field inside, from a polar cut or from charge that passes between its sides, and it wasn't relaxed. Another termination of this face needn't have one. Such a field tilts a slab's levels, and makes its energy depend on its thickness. So its figures are unreliable, and none is given as a value."], "on_the_method": {"known_error": "None applies, since it gives no value."}}, "run_times": {"this_property": ["The learned potential PET-OMat, first guess at the structure, which DFT may not use (22 atoms): 12 s on 4 vCPUs (Intel Xeon).", "The learned potential PET-OMat, screening and relaxations of candidate slabs, 5 runs (at most 128 atoms): from 87 s (1 face) to 7.5 min (13 faces) on 16 vCPUs, summing to 15 min.", "r²SCAN single point, 28 runs: from 15 s (44 atoms, 24 k-points) to 15 min (132 atoms, 40 k-points, cell with vacuum) on 16 vCPUs (AMD EPYC), summing to 67 min.", "r²SCAN single point, 5 runs (22 atoms): from 14 s (36 k-points) to 28 s (108 k-points) on 4 vCPUs (AMD EPYC), summing to 95 s.", "r²SCAN relaxation in a fixed cell, 4 runs (cell with vacuum): from 54 s (66 atoms, 6 k-points, 6 steps) to 3.2 min (132 atoms, 6 k-points, 6 steps) on 16 vCPUs (AMD EPYC), summing to 8.6 min.", "r²SCAN single point with band energies, 2 runs (cell with vacuum): 3.9 min (110 atoms, 12 k-points, bands at 14 k-points) and 6.4 min (132 atoms, 6 k-points, bands at 17 k-points) on 16 vCPUs (AMD EPYC).", "r²SCAN single point with band energies (22 atoms, 3×3×3 k-mesh, bands at 1 k-point): 10 s on 4 vCPUs (AMD EPYC).", "HSE06 single point with band energies (22 atoms, 3×3×3 k-mesh, bands at 2 k-points): 26 s on 16 vCPUs (AMD EPYC).", "HSE06 single point, 2 runs (cell with vacuum): 29 min (88 atoms, 2 k-points) and 2.0 h (66 atoms, 6 k-points) on 16 vCPUs (AMD EPYC).", "Together these used 67 vCPU-hours.", "These runs were for 8 cuts of its faces together."]}}